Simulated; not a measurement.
{"formula": "BaCaPdSi3", "space_group": "Fmmm", "property": "Bader charges", "method": {"name": "r²SCAN, with Bader's analysis of the density", "program": "our DFT code", "known_error": "In our tests on over 100 crystals, our DFT code's and VASP's mean charges of an element differed by 0.01 e in the median, and by about 0.3 e at most, in perchlorates, where our DFT code's match a calculation with all the electrons."}, "notes": ["Sites are numbered by element in the order of the structure's list, and are given only where an element's atoms differ by 0.05 e or more.", "A Bader charge is not an oxidation state: in a salt it's usually smaller, and in an alloy it also counts how the atoms share the space.", "Our own script averages the atoms' charges, and gives any maximum of the density on a bond between two like atoms of a non-metal or metalloid to those atoms.", "Electrons between the atoms, as in an electride, count as an atom's unless the density has a maximum there."], "structure": {"cell": {"a": 8.321, "b": 9.244, "c": 14.578}, "sites": [["Ba", "8f", 0.25, 0.25, 0.25], ["Ca", "8h", 0, 0.2468, 0], ["Pd", "8i", 0, 0, 0.1633], ["Si", "8i", 0, 0, 0.339], ["Si", "16n", 0.2488, 0, 0.4208]], "relaxed_in": "r²SCAN", "starting_structure": "a calculated one from the Open Quantum Materials Database"}, "values": {"mean_charges_e": {"Ba": 1.24, "Ca": 1.43, "Pd": -0.97, "Si": -0.57}, "charges_of_unlike_sites_e": {"Si1": -0.66, "Si2": -0.52}, "mean_basin_volumes_Å3": {"Ba": 25.4, "Ca": 15.2, "Pd": 25.9, "Si": 24.6}}, "ground_state": {"method": "r²SCAN", "program": "our DFT code", "energy_above_hull_meV_per_atom": 50, "magnetic_order": "none"}, "run_times": {"this_property": ["Our DFT code, r²SCAN single point with Bader charges (12 atoms, 360 k-points): 20 s on 16 vCPUs (Intel Xeon)."]}}